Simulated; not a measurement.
{"formula": "AmCl3", "space_group": "P6_3/m", "property": "electric field gradients and quadrupole couplings", "method": {"name": "r²SCAN", "program": "dft", "known_error": "In our tests on 74 crystals, none a known magnet or with a U, 83 quadrupole couplings lay typically 10% from the measured ones, but small ones can be far off, and in four salts with nearly degenerate d orbitals Fe's Mössbauer splittings were mostly 1.6 to 3 times too large."}, "notes": ["The gradients are for atoms at rest. Vzz is the tensor's principal value of largest size. A coupling is the size of eQVzz/h, for the isotope's tabulated quadrupole moment Q (Stone, IAEA, INDC(NDS)-0833, 2021).", "Spin–orbit coupling is left out, which can move the gradients at and beside Am. In our tests it moved some heavy elements' by next to nothing, and Bi's in Bi₂Se₃ by over half.", "The remaining notes are on the crystal's structure and ground state.", "Nearly all the compounds of Am from which the hull is built are copies of like elements' compounds, so a missing competing phase is likelier than usual.", "A partly filled 5f shell has several states in r²SCAN, and a calculation can end in one that is up to 0.1 eV per atom above the lowest, with another gap and another ranking of the magnetic orders. In our tests against measurement, r²SCAN bound trivalent americium too weakly, by about 0.8 eV for each Am atom, and tetravalent by 0.4. So it can make americium divalent where it really isn't.", "The ground state's moments on americium are the spins alone, without the orbital moments that spin–orbit coupling brings. In trivalent americium, the usual kind, the orbital moment cancels the spin, so americium may really have no moment.", "r²SCAN puts the filled 5f levels of americium too high and the empty ones too low, so the real gap may be much wider than r²SCAN's, as it was by 1.5 to 2 eV in our tests of three dioxides.", "The ground state's two gaps alone don't show whether spin–orbit coupling has inverted the bands.", "With spin–orbit coupling a gap in r²SCAN is usually too narrow, unless the bands are inverted, so it needn't be nearer the real one than the gap without.", "r²SCAN can choose the wrong magnetic order, or give one to a crystal that really has none."], "caution": "The crystal's structure or ground state is in some doubt; see the notes after the results.", "structure": {"cell": {"a": 7.425, "c": 4.243}, "sites": [["Am", "2c", "1/3", "2/3", 0.25], ["Cl", "6h", 0.3894, 0.0855, 0.25]], "relaxed_in": "r²SCAN", "starting_structure": "a measured one from the Crystallography Open Database"}, "values": {"sites": {"Am": {"Vzz_1e21_V_per_m2": null}, "Cl": {"Vzz_1e21_V_per_m2": -5.21, "asymmetry": 0.73, "Vzz_axis": "at right angles to c", "isotope": "35Cl", "quadrupole_coupling_size_MHz": 10.3, "highest_NQR_line_MHz": 5.58}}}, "ground_state": {"method": "r²SCAN", "program": "dft", "energy_above_hull_meV_per_atom": 0, "magnetic_order": "ferromagnetic"}, "notes_on_the_results": {"notes": ["In 10²¹ V/m², Vzz comes out as −10.4 (asymmetry 0.09) at Am. That isn't given as a value, since the f shell may be partly filled, and this calculation can't be relied on for which of its orbitals are filled.", "By Löwdin's projections, Cl's p orbital along the axis of Vzz holds 1.85 electrons, and the two across it 1.76 each on average. These counts move charge from anions to cations, so they compare only between sites with like neighbours, and to about 0.03 electron. In our tests an imbalance of under 0.2 electron followed the gradient poorly.", "The gradients are those of the magnetic state, whose order, uneven filling of the orbitals or slight distortion can give a site a gradient or an asymmetry that the structure's symmetry forbids. Where it makes a site's atoms differ, the largest is given. Vzz runs from −5.21 to −4.46 at Cl. An NQR line leaves out the hyperfine field of that order, which would split it.", "The remaining notes are on the crystal's structure and ground state.", "A distortion to a lower symmetry strains the crystal by up to 0.7% and shifts atoms by up to 0.04 Å, which is averaged out in the structure that is given."]}, "run_times": {"this_property": ["r²SCAN single point with electric field gradients (8 atoms, 180 k-points, spin-polarised): 20 s on 16 vCPUs (AMD EPYC).", "r²SCAN single point (8 atoms, 180 k-points, spin-polarised): 23 s on 16 vCPUs (AMD EPYC).", "Together these used 11 vCPU-minutes."]}}